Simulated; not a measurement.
{"property": "XPS core-level shifts at a defect", "host": "α-quartz SiO₂", "formula": "SiO2", "space_group": "P3_221", "defect": "Hf on a site of Si next to an interstitial H", "symbol": "Hf_Si–H_i(+1)", "charge": 1, "series": ["Core-level shifts of Hf in α-quartz SiO₂", "Core-level shifts of the host's atoms around a guest on a site of Si next to an interstitial H in α-quartz SiO₂"], "method": "Every value is calculated by DFT, and not measured, in the plane-wave PAW program VASP 6.6.1. The cell has 144 sites, on a lattice from r²SCAN in our DFT code, with one mean-value k-point, a cutoff of 410 eV and the PAW files H, Hf_sv_GW, O and Si_GW. The start is the lowest state of this charge in an earlier search of many sites, shapes and spins, in r²SCAN and HSE06. Its relaxation is in the meta-GGA r²SCAN, as a closed shell. That state's bonds, charges and core levels are used to choose at most three atoms, within 5.5 Å of the defect. On that structure, r²SCAN, the screened hybrid HSE06 and the GGA PBEsol give each one's binding energy as the difference of two total energies (ΔSCF), without and with a whole core hole. Its electron leaves the cell, the valence electrons relax, and the atoms and the other core electrons are held. The hole has no spin, and there is no spin–orbit coupling. Such an energy holds a constant of the PAW file, so only its shift is given, from a reference in the same supercell. Our own code aligns each cell with the perfect one by its far atoms' core levels, and takes out the potential of a charged defect's images, as Kumagai and Oba's point charges (Phys. Rev. B 89, 195205) in the crystal's calculated static permittivity. Bader charges are from critic2, with the smooth valence density summed in the whole density's basins, so they can differ from all-electron ones. The warm-ups start from neutral atoms' density, which in a charged cell draws a harmless warning from VASP's mixer (BRMIX).", "definitions": "A positive shift is to a higher binding energy. It's that between two peaks of one sample, with one Fermi level, in the limit of few defects. A defect that moves the Fermi level also moves all the peaks together, which isn't counted. A charged defect's own potential is counted, with no screening by free carriers or by a nearby defect of the other sign. The initial-state part is from the Kohn–Sham core level in the ground state, and the screening part is the rest, which is negative where the electrons screen the hole better than at the reference. The final state is the one that an SCF with a closed shell reached, and there are no satellites, widths or intensities. Few atoms lie beside a dilute defect, so a shift doesn't show that its peak could be seen. A small v is a vacancy.", "lab_check": "This method missed its lab check, whose mark was a mean miss of 25%. On 36 shifts of a host's atom with one or two known bonds changed, r²SCAN's mean miss was 0.63 eV, or 56% of the measured shifts' mean size (59% in HSE06 and 52% in PBEsol). Of the 34 that were measured at 0.3 eV or more, it gave 33 the right sign and 1 almost no shift, but it gave the smaller shift of Si–H in silicon the wrong sign. All are lines of O, C, Si, Ge or As, so no metal's line was checked, and none was measured at a lone defect in a bulk crystal. They are of the same bond at a surface, at an interface or in a film, where its strain, screening and charge differ. Our shift was too large in 13 of the 14 where our defect was charged (mostly O–H), and too small in 15 of the 22 where it was neutral. On 6 shifts between two forms of a guest, mostly in heavily doped or implanted samples, r²SCAN's mean miss was 2.55 eV (89%), with every sign right. Most of that miss is from two shifts in SiO₂ between forms of opposite charge, which it made about 2.5 times too large.", "known_error": "In our tests in r²SCAN, a cell about twice as large moved 35 shifts at 16 charged defects by a mean 0.02 eV (1.5% of their mean size) and at most 0.08, and 12 shifts at 6 neutral ones by a mean 0.04 eV (6%) and at most 0.15, at a deep defect in silicon. A cutoff of 600 eV with harder PAW files for the light elements moved 20 shifts by a mean 0.01 eV (0.7%). Like atoms' core levels in the perfect cells differ by up to 0.04 eV, and mostly by under 0.01, so a shift of under 0.1 eV means little. Searching 61 defects again, with three times the random moves, found a lower state at 7 of their 183 stable charges (4%).", "notes": ["H has no core level.", "In our tests on a few gas molecules, this PAW file for Hf, with its frozen core, made Hf 4f shifts from the HfO₂ molecule's line about 0.3 eV (19%) larger than all-electron ΔSCF's in PySCF.", "In our tests on a few gas molecules, the frozen core of this PAW file for Si made Si 2p shifts about 10% larger than all-electron ΔSCF's in PySCF with bonds to F or Cl, and about 20% with bonds to O."], "lines": [{"line": "Hf 4f", "atom": "Hf1", "which": "the defect's own Hf", "neighbours_in_r²SCAN": "4 O at 1.90 to 2.09 Å", "Bader_charge_in_r²SCAN_e": 2.59, "against": "the line of Hf_Si(0) in the same crystal", "shift_eV": {"r²SCAN": 1.64, "HSE06": 1.68, "PBEsol": 1.6}, "agreement_between_methods": "The three methods agree on the sign. They span 0.08 eV, or 5% of their mean size.", "parts_in_r²SCAN_eV": {"initial_state": 1.67, "screening": -0.03}, "alignment_and_images_included_in_r²SCAN_eV": 0.75, "reference_sites_in_r²SCAN": [{"neighbours": "4 O at 1.92 to 1.93 Å", "Bader_charge_e": 2.58}]}, {"line": "O 1s", "atom": "O3", "which": "an O that is bonded to H, and is on or near a site of its own, 1.0 Å from the nearest part of the defect", "neighbours_in_r²SCAN": "1 H at 1.00 Å, 1 Si at 1.71 Å and 1 Hf at 2.09 Å", "Bader_charge_in_r²SCAN_e": -1.46, "against": "the line of O in the perfect crystal", "shift_eV": {"r²SCAN": 3.05, "HSE06": 3.14, "PBEsol": 2.93}, "agreement_between_methods": "The three methods agree on the sign. They span 0.21 eV, or 7% of their mean size.", "parts_in_r²SCAN_eV": {"initial_state": 3.11, "screening": -0.06}, "alignment_and_images_included_in_r²SCAN_eV": 0.8, "reference_sites_in_r²SCAN": [{"neighbours": "2 Si at 1.61 to 1.62 Å", "Bader_charge_e": -1.62}]}, {"line": "Si 2p", "atom": "Si8", "which": "of the Si at and around the defect, the one with the largest initial-state shift, which is on or near a site of its own, 2.3 Å from the nearest part of the defect", "neighbours_in_r²SCAN": "4 O at 1.58 to 1.71 Å", "Bader_charge_in_r²SCAN_e": 3.22, "against": "the line of Si in the perfect crystal", "shift_eV": {"r²SCAN": 1.47, "HSE06": 1.5, "PBEsol": 1.42}, "agreement_between_methods": "The three methods agree on the sign. They span 0.08 eV, or 5% of their mean size.", "parts_in_r²SCAN_eV": {"initial_state": 1.49, "screening": -0.02}, "alignment_and_images_included_in_r²SCAN_eV": 0.78, "reference_sites_in_r²SCAN": [{"neighbours": "4 O at 1.61 to 1.62 Å", "Bader_charge_e": 3.23}]}], "structure_in_r²SCAN": {"shape": "One Hf lies on a 4-fold site of Si, with 4 O at 1.90 to 2.09 Å. One H lies between the sites, with 1 O at 1.00 Å. Those two atoms are 2.68 Å apart.", "largest_force_eV_per_Å": 0.02, "triplet_above_the_closed_shell_at_this_structure_and_k_point_eV": 6.19, "nearest_and_most_shifted_atoms": {"columns": "atom, x, y and z (Å from the defect's middle), Bader charge (e), and initial-state shift (eV; Hf 4f, O 1s and Si 2p) from its own site in the perfect crystal, or for one of the defect's own atoms from its reference", "rows": ["Hf1 -1.215 0.029 -0.564 +2.59 +1.67", "H2 1.215 -0.029 0.564 +0.71 –", "O3 0.365 -0.533 0.687 -1.46 +3.11", "O4 -0.118 0.694 -1.960 -1.40 +0.89", "O5 -2.259 1.384 0.257 -1.41 +0.76", "O6 -2.288 -1.400 -1.208 -1.41 +0.75", "O7 2.791 0.999 0.231 -1.61 +1.29", "Si8 0.615 -2.089 1.339 +3.22 +1.49", "O9 2.074 -1.926 1.932 -1.62 +1.14", "O10 2.935 -1.158 -1.132 -1.62 +0.83", "O11 1.853 1.819 2.485 -1.62 +0.82", "Si12 3.866 -0.006 -0.493 +3.23 +0.93", "Si13 2.856 2.252 1.298 +3.23 +0.86", "O14 0.518 -3.084 0.090 -1.61 +1.21", "Si15 -2.137 -2.448 -2.439 +3.22 +0.56", "Si16 -2.099 2.525 1.396 +3.22 +0.58", "O17 -0.538 -2.355 2.399 -1.61 +1.32", "Si18 -2.025 -2.212 3.045 +3.23 +0.94"]}, "references": {"Hf_Si(0)": "One Hf lies on a 4-fold site of Si, with 4 O at 1.92 to 1.93 Å."}, "primitive_cell_Å": ["4.9192 0.0000 0.0000", "-2.4596 4.2602 0.0000", "0.0000 0.0000 5.4160"], "supercell_matrix": [[-2, 1, 0], [-2, -3, 0], [2, 1, 2]], "nearest_image_Å": 13}, "run_times": ["r²SCAN relaxation in VASP, with core levels and a triplet's single point (145 atoms): 1,025 s on 16 vCPUs (AMD EPYC).", "r²SCAN relaxation of the perfect cell in VASP, with core levels and Bader charges (144 atoms): 271 s on 16 vCPUs (Intel Xeon).", "r²SCAN relaxation in VASP, with core levels, a triplet's single point and Bader charges (144 atoms): 820 s on 16 vCPUs (AMD EPYC).", "r²SCAN single point in VASP, and its Bader charges in critic2, 3 runs (144 to 145 atoms): 191 to 267 s each on 16 vCPUs (AMD EPYC, Intel Xeon).", "r²SCAN single points without a core hole and with each, in VASP, from a semilocal warm-up, 4 runs (144 to 145 atoms): 248 to 1,160 s each on 16 vCPUs (AMD EPYC, Intel Xeon).", "HSE06 single point without a core hole, in VASP, from a semilocal warm-up, 3 runs (144 to 145 atoms): 608 to 766 s each on 16 vCPUs (AMD EPYC, Intel Xeon).", "HSE06 single point with a core hole, in VASP, from a semilocal warm-up, 6 runs (144 to 145 atoms): 637 to 1,044 s each on 16 vCPUs (AMD EPYC, Intel Xeon).", "PBEsol single points without a core hole and with each, in VASP, from a semilocal warm-up, 4 runs (144 to 145 atoms): 152 to 404 s each on 16 vCPUs (AMD EPYC).", "PBEsol single point without a core hole, in VASP, from a semilocal warm-up (144 atoms): 74 s on 16 vCPUs (Intel Xeon)."]}